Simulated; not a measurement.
{"formula": "MgCo3MnO8", "space_group": "C2", "property": "spontaneous polarisation and its reversal", "method": {"name": "r²SCAN+U (U = 2.3 eV on Co and 1.7 eV on Mn), with a search for a non-polar structure from which the Berry phase could be followed, at 0 K", "program": "The DFT code, with our own scripts for that search", "known_error": "The search can miss a real ferroelectric, as in our tests it did NaNO₂, which reverses by turning its groups."}, "notes": ["The remaining notes are on the crystal's structure and ground state.", "In our tests on oxides, the gap in r²SCAN with a U missed measured ones by 0.5 eV on average, and was about as often too wide as too narrow.", "r²SCAN+U can choose the wrong magnetic order, or give one to a crystal that really has none."], "structure": {"cell": {"a": 9.68, "b": 5.608, "c": 6.811, "beta": 134.11}, "sites": [["Mg", "2a", 0, 0, 0], ["Co", "2b", 0, 0.7515, 0.5], ["Co", "4c", 0.2395, 0.496, 0.4756], ["Mn", "2b", 0, 0.2427, 0.5], ["O", "4c", 0.0661, 0.2331, 0.2936], ["O", "4c", 0.0677, 0.7589, 0.2967], ["O", "4c", 0.1788, 0.9928, 0.7047], ["O", "4c", 0.1841, 0.4975, 0.6942]], "relaxed_in": "r²SCAN+U (U = 2.3 eV on Co and 1.7 eV on Mn)", "starting_structure": "a calculated one from the Materials Project"}, "values": {"spontaneous_polarisation_μC_per_cm2": null, "switching_barrier_upper_bound_meV_per_atom": null, "polar_well_depth_upper_bound_meV_per_atom": null, "ideal_switching_field_upper_bound_MV_per_cm": null}, "ground_state": {"method": "r²SCAN+U", "program": "dft", "energy_above_hull_meV_per_atom": 79, "magnetic_order": "antiferromagnetic"}, "notes_on_the_results": {"notes": ["No polarisation is given. It would be the change from a non-polar structure that lies halfway between the crystal and a copy with its whole polarisation reversed. No such structure was found in the crystal's own cell that the atoms could reach by moving directly, without colliding. A non-polar structure that leads to no such copy may still lie nearby. Each atom is taken straight to a nearby place of its kind in the reversed copy, so routes on which a group turns far, and most on which layers slide, aren't tried. Nor are those in which spins turn over, or electrons hop between atoms.", "The remaining notes are on the crystal's structure and ground state.", "Another structure of this formula, one from the Materials Project in space group Cm, lies 11 meV per atom below the crystal."]}}